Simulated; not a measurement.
{"formula": "SrLaMnTiO6", "space_group": "P2/c", "property": "relaxed structure and formation energy", "method": {"name": "r²SCAN+U (U = 1.7 eV on Mn and 1.4 eV on Ti)", "program": "dft", "known_error": "On oxides and halides with a U in our tests, it missed measured formation enthalpies by 0.03 eV per atom and volumes by 1% on average. Its competing phases and elements may have used any of our builds. Put on one zero, their energies agreed within 0.13 meV per atom in nine of ten, but about one magnetic run in fifty ended in another state."}, "notes": ["A learned potential took the relaxation's first steps, and DFT finished it. No distortion of lower symmetry was looked for, except any that an order of spins or orbitals brings, so the crystal may be unstable against one.", "The hull is built from a list of measured and predicted phases of these elements, in the same method. Most of those were relaxed by a learned potential and then loosely by DFT, which in a few left the potential's cell as it was.", "The energies of the metals with a U, and of O₂, F₂ and Cl₂, each have a shift that is fitted to measured formation enthalpies.", "The states at the Fermi level are averaged over about 0.1 eV.", "A label such as Sr1 counts that element's sites, in the structure's order.", "The formation energy is relative to fcc Sr (ferromagnetic in r²SCAN, unlike the real metal; the moments lower that metal by about 8 meV per Sr atom), double hcp La, Mn's fitted energy, Ti's fitted energy and O₂'s fitted energy.", "The relaxed crystal is itself among the listed phases, one from the Materials Project.", "r²SCAN+U can choose the wrong magnetic order, or give one to a crystal that really has none."], "caution": "Some of these results are doubtful; see the notes after them.", "structure": {"cell": {"a": 7.858, "b": 11.044, "c": 5.53, "beta": 90.42}, "sites": [["Sr", "2e", 0, 0.1251, 0.25], ["Sr", "2f", 0.5, 0.1278, 0.25], ["La", "2e", 0, 0.6228, 0.25], ["La", "2f", 0.5, 0.6246, 0.25], ["Mn", "4g", 0.2507, 0.3744, 0.247], ["Ti", "4g", 0.2493, 0.1243, 0.756], ["O", "2e", 0, 0.3939, 0.25], ["O", "2e", 0, 0.8869, 0.25], ["O", "2f", 0.5, 0.366, 0.25], ["O", "2f", 0.5, 0.8579, 0.25], ["O", "4g", 0.2367, 0.2315, 0.0282], ["O", "4g", 0.2366, 0.2695, 0.551], ["O", "4g", 0.263, 0.016, 0.4722], ["O", "4g", 0.2634, 0.4809, 0.9562]], "relaxed_in": "r²SCAN+U (U = 1.7 eV on Mn and 1.4 eV on Ti)", "before_relaxation": {"source": "a calculated one from the Materials Project", "space_group": "P2/c", "cell": {"a": 7.891, "b": 11.18, "c": 5.594, "beta": 90.51}, "sites": [["Sr", "2e", 0, 0.1254, 0.25], ["Sr", "2f", 0.5, 0.1269, 0.25], ["La", "2e", 0, 0.6256, 0.25], ["La", "2f", 0.5, 0.6228, 0.25], ["Mn", "4g", 0.2507, 0.3741, 0.2479], ["Ti", "4g", 0.2487, 0.1248, 0.7543], ["O", "2e", 0, 0.4053, 0.25], ["O", "2e", 0, 0.8946, 0.25], ["O", "2f", 0.5, 0.3568, 0.25], ["O", "2f", 0.5, 0.8483, 0.25], ["O", "4g", 0.2252, 0.238, 0.0132], ["O", "4g", 0.2257, 0.2636, 0.5388], ["O", "4g", 0.2711, 0.0101, 0.4831], ["O", "4g", 0.2763, 0.4865, 0.9694]]}}, "values": {"formation_energy_eV_per_atom": -3.225, "energy_above_hull_meV_per_atom": 10, "band_gap_eV": 0.0, "states_at_fermi_level_per_eV_per_atom": 0.05, "unenhanced_sommerfeld_coefficient_mJ_per_K2_per_mol_of_atoms": 0.12, "density_g_per_cm3": 5.89, "volume_Å3_per_atom": 12.0, "magnetic_order": "ferromagnetic", "kind_of_order_is_decided_in_this_method": false, "net_moment_μB_per_formula_unit": 4.0, "dimensions_of_bonding": 3, "is_polar": false, "nearest_neighbours_Å": {"Ti–O": 1.92, "Mn–O": 1.96, "La–O": 2.47, "Sr–O": 2.53}, "neighbours": {"Sr1 and Sr2": "12 O at 2.53 to 3.09 Å [SrO₁₂ cuboctahedron]", "La1 and La2": "12 O at 2.47 to 3.07 Å [distorted LaO₁₂ cuboctahedron]", "Mn": "6 O at 1.96 to 2.05 Å [MnO₆ octahedron]", "Ti": "6 O (1 at 1.92, 3 at 1.96 and 2 at 1.98 Å) [TiO₆ octahedron]", "O1": "2 Mn at 1.98 Å (168° apart), 3 La (1 at 2.53 and 2 at 2.77 Å) and 1 Sr at 2.97 Å", "O2": "2 Ti at 1.96 Å (173° apart), 3 Sr (1 at 2.63 and 2 at 2.77 Å) and 1 La at 2.92 Å", "O3": "2 Mn at 1.96 Å (175° apart), 1 Sr at 2.63 Å and 3 La (2 at 2.77 and 1 at 2.86 Å)", "O4": "2 Ti at 1.98 Å (169° apart), 1 La at 2.58 Å and 3 Sr (2 at 2.77 and 1 at 2.98 Å)", "O5": "1 Ti at 1.92 Å, 1 Mn at 1.99 Å (Ti–O–Mn 164°), 2 Sr at 2.53 and 2.66 Å and 2 La at 2.89 and 3.04 Å", "O6": "1 Ti at 1.96 Å, 1 Mn at 2.05 Å (Ti–O–Mn 159°), 2 La at 2.47 and 2.61 Å and 2 Sr at 2.95 and 3.09 Å", "O7": "2 Ti at 1.96 and 1.98 Å (164° apart) and 4 Sr at 2.56 to 3.02 Å", "O8": "2 Mn at 1.97 and 2.00 Å (161° apart) and 4 La at 2.48 to 3.07 Å"}, "shortest_distances_of_other_pairs_Å": {"Sr–Mn": 3.36, "Sr–Ti": 3.36, "La–Mn": 3.37, "La–Ti": 3.4, "Mn–Ti": 3.87, "La–La": 3.87, "Sr–La": 3.89, "Ti–Ti": 3.9, "Sr–Sr": 3.91, "Mn–Mn": 3.92}, "lowest_mixture_of_other_formulas": [{"formula": "SrTiO3", "space_group": "I4/mcm", "share_of_atoms": 0.5, "formation_energy_eV_per_atom": -3.459, "structure_is_from": "the Materials Project"}, {"formula": "LaMnO3", "space_group": "Pnma", "share_of_atoms": 0.5, "formation_energy_eV_per_atom": -3.01, "structure_is_from": "the Materials Project"}], "energy_above_that_mixture_meV_per_atom": 10}, "notes_on_the_results": {"notes": ["Through its 12 O, each Sr shares faces with 4 Sr, 2 La, 2 Mn and 6 Ti, and corners with 6 Sr and 6 La. Through its 12 O, each La shares faces with 2 Sr, 4 La, 6 Mn and 2 Ti, and corners with 6 Sr and 6 La. Through its 6 O, Mn shares faces with 2 Sr and 6 La, and corners with 4 Mn (Mn–O–Mn 161 to 175°) and 2 Ti. Through its 6 O, Ti shares faces with 6 Sr and 2 La, and corners with 2 Mn and 4 Ti (Ti–O–Ti 164 to 173°).", "Learned potentials relaxed some other structures of this formula and put them higher, and DFT didn't calculate them, so one may still be lower. The nearest are in space groups P1, Pc and R3, and are estimated to lie about 15, 20 and 30 meV per atom higher.", "The magnetic order is undecided, since the lowest states are too close to rank with confidence.", "Occupations of the d shells' natural orbitals, out of 1 for each spin, with U = 1.7 eV on Mn and 1.4 eV on Ti: Mn, majority 0.99 × 3, 0.79, 0.71 and minority 0.19, 0.18, 0.08, 0.07 × 2; Ti, majority 0.30, 0.29, 0.19, 0.18, 0.17 and minority 0.29, 0.28, 0.18, 0.17 × 2.", "The electrons with a U may settle in several states, and this is the lowest that a search found in this cell.", "Its Fermi level lies about 1.6 eV above a gap of about 0.4 eV, with 4 electrons between them for every 40 atoms.", "The crystal comes out as a metal with its U, which suits insulators: a U favours moments, and an order of charges or orbitals that would open a gap can be missed."]}, "run_times": {"relaxation_and_ground_state": ["The learned potential PET-OMat, first guess at the structure, which DFT may not use (40 atoms): 18 s on 4 vCPUs (AMD EPYC).", "r²SCAN+U single point, 32 runs (spin-polarised): from 21 s (40 atoms, 24 k-points) to 4.4 min (80 atoms, 48 k-points) on 16 vCPUs, summing to 50 min.", "r²SCAN+U single point, 6 runs (40 atoms, 12 k-points, spin-polarised, light settings): 47 to 73 s each on 4 vCPUs (Intel Xeon), summing to 6.4 min.", "r²SCAN+U search for the lowest filling of the orbitals, 2 runs (40 atoms, 6 k-points, spin-polarised, light settings): 72 s to 2.7 min each on 4 vCPUs (Intel Xeon).", "r²SCAN+U relaxation, 8 runs (spin-polarised): from 1.8 min (80 atoms, 30 k-points, 9 steps) to 19 min (40 atoms, 90 k-points, 16 steps) on 16 vCPUs, summing to 48 min.", "r²SCAN+U single point with band energies, 3 runs (40 atoms, 216 k-points, spin-polarised): from 2.2 min (bands at 17 k-points) to 7.8 min (bands at 165 k-points) on 16 vCPUs (Intel Xeon), summing to 13 min.", "Together these used 30 vCPU-hours."]}}